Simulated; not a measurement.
{"formula": "NaDyNiWO6", "space_group": "P2_1", "property": "electric field gradients and quadrupole couplings", "method": {"name": "r²SCAN+U (U = 2.4 eV on Ni and 3 eV on W)", "program": "our DFT code", "known_error": "In our tests on 74 crystals, none a known magnet or with a U, 83 quadrupole couplings lay typically 10% from the measured ones, but small ones can be far off, and in four salts with nearly degenerate d orbitals Fe's Mössbauer splittings were mostly 1.6 to 3 times too large."}, "notes": ["The gradients are for atoms at rest. Vzz is the tensor's principal value of largest size. A coupling is the size of eQVzz/h, for the isotope's tabulated quadrupole moment Q (Stone, IAEA, INDC(NDS)-0833, 2021). A site's number counts its element's sites in the structure's order.", "Spin–orbit coupling is left out, which can move the gradients at and beside W. In our tests it moved some heavy elements' by next to nothing, and Bi's in Bi₂Se₃ by over half.", "The gradient at Ni is less sure than the known error says. In our repeats of gradients over 0.3 × 10²¹ V/m² that passed our other checks, our DFT code's and VASP's sizes differed by over a quarter at 17 of 48 sites of Ni and 12 of 44 of Ir, against 4% of all others.", "We haven't compared a gradient at W with measurement, so the known error doesn't cover it.", "The gradients are those of the magnetic state, whose order, uneven filling of the orbitals or slight distortion can give a site a gradient or an asymmetry that the structure's symmetry forbids. Where it makes a site's atoms differ, the largest is given. An NQR line leaves out the hyperfine field of that order, which would split it.", "Any hyperfine field from the 4f moments of Dy is left out.", "The remaining notes are on the crystal's structure and ground state.", "Dy is calculated as trivalent, with its 4f electrons held in the core, so their moment and levels are left out. Its PAW file is pslibrary's, regenerated with an added f projector that was set by agreement with VASP.", "In our tests on oxides of divalent Mn or Ni, the gap in r²SCAN with a U was mostly too narrow, by up to 1.8 eV.", "With spin–orbit coupling a gap in r²SCAN+U is usually too narrow, so it needn't be nearer the real one than the gap without.", "The ground state's values with spin–orbit coupling are our DFT code's without it, plus the changes that VASP finds in r²SCAN+U, since our DFT code can't add it with our PAW files that hold 4f electrons in the core.", "r²SCAN+U can choose the wrong magnetic order, or give one to a crystal that really has none."], "caution": "The crystal's structure or ground state is in some doubt; see the notes after the results.", "values": {"sites": {"Na": {"Vzz_1e21_V_per_m2": -0.72, "asymmetry": 0.73, "Vzz_axis": "at 52° to its shortest bond (to O)", "isotope": "23Na", "quadrupole_coupling_size_MHz": 1.8, "highest_NQR_line_MHz": 0.978}, "Dy": {"Vzz_1e21_V_per_m2": null}, "Ni": {"Vzz_1e21_V_per_m2": -1.05, "asymmetry": 0.62, "isotope": "61Ni", "quadrupole_coupling_size_MHz": 4.1, "highest_NQR_line_MHz": 2.18}, "W": {"Vzz_1e21_V_per_m2": 6.48, "asymmetry": 0.74}, "O1": {"Vzz_1e21_V_per_m2": 2.6, "asymmetry": 0.17, "isotope": "17O", "quadrupole_coupling_size_MHz": 1.61, "highest_NQR_line_MHz": 0.48}, "O2": {"Vzz_1e21_V_per_m2": 3.6, "asymmetry": 0.38, "isotope": "17O", "quadrupole_coupling_size_MHz": 2.23, "highest_NQR_line_MHz": 0.652}, "O3": {"Vzz_1e21_V_per_m2": 4.21, "asymmetry": 0.22, "isotope": "17O", "quadrupole_coupling_size_MHz": 2.61, "highest_NQR_line_MHz": 0.774}, "O4": {"Vzz_1e21_V_per_m2": 2.37, "asymmetry": 0.23, "isotope": "17O", "quadrupole_coupling_size_MHz": 1.47, "highest_NQR_line_MHz": 0.436}, "O5": {"Vzz_1e21_V_per_m2": 4.1, "asymmetry": 0.29, "isotope": "17O", "quadrupole_coupling_size_MHz": 2.54, "highest_NQR_line_MHz": 0.749}, "O6": {"Vzz_1e21_V_per_m2": 4.67, "asymmetry": 0.27, "isotope": "17O", "quadrupole_coupling_size_MHz": 2.89, "highest_NQR_line_MHz": 0.855}}}, "structure": {"cell": {"a": 5.314, "b": 5.496, "c": 7.741, "beta": 90.12}, "sites": [["Na", "2a", 0.2459, 0, 0.0015], ["Dy", "2a", 0.2653, 0.1027, 0.5007], ["Ni", "2a", 0.25, 0.5434, 0.7502], ["W", "2a", 0.2395, 0.5385, 0.2342], ["O", "2a", 0.0544, 0.2189, 0.7792], ["O", "2a", 0.0746, 0.2384, 0.2166], ["O", "2a", 0.1454, 0.5049, 0.4953], ["O", "2a", 0.3293, 0.568, 0.0092], ["O", "2a", 0.4401, 0.8175, 0.3139], ["O", "2a", 0.466, 0.8428, 0.687]], "relaxed_in": "r²SCAN+U (U = 2.4 eV on Ni and 3 eV on W)", "starting_structure": "a calculated one from the Open Quantum Materials Database"}, "ground_state": {"method": "r²SCAN+U", "program": "our DFT code", "energy_above_hull_meV_per_atom": 2, "magnetic_order_without_4f_moments": "antiferromagnetic"}, "notes_on_the_results": {"notes": ["In 10²¹ V/m², Vzz comes out as −11.8 (asymmetry 0.30) at Dy. That isn't given as a value, since the 4f electrons are frozen as a round shell, which leaves out their own gradient.", "The remaining notes are on the crystal's structure and ground state.", "The ground state's band edges weren't searched for again with spin–orbit coupling, so its gap with that may be too wide."]}, "run_times": {"this_property": ["Our DFT code, r²SCAN+U single point with electric field gradients (40 atoms, 96 k-points, spin-polarised): 2.5 min on 16 vCPUs (AMD EPYC)."]}}